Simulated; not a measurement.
{"formula": "LiLaGe2", "space_group": "Pnma", "property": "relaxed structure and formation energy", "method": {"name": "r²SCAN", "program": "dft", "known_error": "On alloys and other crystals with few anions or none in our tests, it missed measured formation enthalpies by 0.05 eV per atom and volumes by 1.5% on average. Its competing phases and elements may have used one too. Put on one zero, their energies agreed within 0.13 meV per atom in nine of ten, but about one magnetic run in fifty ended in another state."}, "notes": ["A learned potential took the relaxation's first steps, and DFT finished it. No distortion of lower symmetry was looked for, except any that an order of spins or orbitals brings, so the crystal may be unstable against one.", "The hull is built from a list of measured and predicted phases of these elements, in the same method. Most of those were relaxed by a learned potential and then loosely by DFT, which in a few left the potential's cell as it was.", "The states at the Fermi level are averaged over about 0.1 eV.", "A label such as Ge1 counts that element's sites, in the structure's order.", "The formation energy is relative to bcc Li, double hcp La and diamond Ge."], "caution": "Some of these results are doubtful; see the notes after them.", "structure": {"cell": {"a": 7.907, "b": 4.012, "c": 10.915}, "sites": [["Li", "4c", 0.0064, 0.25, 0.1113], ["La", "4c", 0.3613, 0.25, 0.8662], ["Ge", "4c", 0.282, 0.25, 0.5706], ["Ge", "4c", 0.3394, 0.25, 0.1815]], "relaxed_in": "r²SCAN", "before_relaxation": {"source": "a measured one from the Crystallography Open Database", "space_group": "Pnma", "cell": {"a": 7.841, "b": 4.006, "c": 10.875}, "sites": [["Li", "4c", 0.0059, 0.25, 0.1134], ["La", "4c", 0.3588, 0.25, 0.8664], ["Ge", "4c", 0.2826, 0.25, 0.57], ["Ge", "4c", 0.341, 0.25, 0.181]]}}, "values": {"formation_energy_eV_per_atom": -0.783, "energy_above_hull_meV_per_atom": 0, "cohesive_energy_eV_per_atom": 4.1, "band_gap_eV": 0.0, "states_at_fermi_level_per_eV_per_atom": 0.24, "unenhanced_sommerfeld_coefficient_mJ_per_K2_per_mol_of_atoms": 0.57, "density_g_per_cm3": 5.58, "volume_Å3_per_atom": 21.64, "magnetic_order": "none", "dimensions_of_bonding": 3, "is_polar": false, "nearest_neighbours_Å": {"Ge–Ge": 2.53, "Li–Ge": 2.62, "La–Ge": 3.15}, "neighbours": {"Li": "5 Ge at 2.62 to 2.74 Å, 2 Li at 3.15 Å and 4 La (2 at 3.54 and 2 at 3.59 Å)", "La": "9 Ge at 3.15 to 3.45 Å, 5 Li (2 at 3.54, 2 at 3.59 and 1 at 3.88 Å) and 2 La at 4.01 Å", "Ge1": "2 Ge at 2.53 Å, 3 Li (2 at 2.65 and 1 at 2.66 Å) and 4 La (2 at 3.21, 1 at 3.29 and 1 at 3.40 Å)", "Ge2": "2 Ge at 2.53 Å, 2 Li at 2.62 and 2.74 Å and 5 La (2 at 3.15, 2 at 3.26 and 1 at 3.45 Å)"}, "lowest_mixture_of_other_formulas": [{"formula": "Li2La2Ge3", "space_group": "Cmcm", "share_of_atoms": 0.547, "formation_energy_eV_per_atom": -0.814}, {"formula": "La6Ge11", "space_group": "P2_1/c", "share_of_atoms": 0.266, "formation_energy_eV_per_atom": -0.808, "structure_is_from": "the Materials Project"}, {"formula": "LiGe", "space_group": "I4_1/a", "share_of_atoms": 0.188, "formation_energy_eV_per_atom": -0.302, "structure_is_from": "the Materials Project"}], "energy_above_that_mixture_meV_per_atom": -66}, "measured": ["Measured at 200 K: a = 7.841 Å, b = 4.006 Å and c = 10.875 Å (Bobev et al., Inorganic Chemistry, 2011; COD 4327892). The relaxed volume is 1.4% larger. In the measured cell, the relaxed fractional coordinates put every atom within 0.03 Å of its measured place.", "Measured: volume 21.35 Å³/atom (200 K, diffraction)."], "notes_on_the_results": {"notes": ["Learned potentials relaxed some other structures of this formula and put them higher, and DFT didn't calculate them, so one may still be lower. The nearest is in space group Cmcm, and is estimated to lie about 55 meV per atom higher.", "The relaxed crystal is itself among the listed phases, one from the Materials Project, and the Materials Project or the COD lists a sample in its space group.", "No moments survive from a start with parallel spins.", "It has no gap, as the valence and conduction bands overlap, by at least 0.50 eV."]}, "run_times": {"relaxation_and_ground_state": ["r²SCAN single point, 2 runs (16 atoms): 18 s (120 k-points, light settings) and 24 s (36 k-points, spin-polarised) on 4 vCPUs (AMD EPYC).", "r²SCAN single point, 2 runs (16 atoms): 11 s (120 k-points, spin-polarised, light settings) and 14 s (270 k-points) on 16 vCPUs (AMD EPYC).", "r²SCAN relaxation (16 atoms, 120 k-points, 6 steps): 19 s on 16 vCPUs (AMD EPYC).", "r²SCAN single point with band energies, 4 runs (16 atoms, 144 k-points): from 11 s (bands at 44 k-points) to 31 s (bands at 410 k-points) on 16 vCPUs (AMD EPYC), summing to 83 s.", "Together these used 37 vCPU-minutes."]}}